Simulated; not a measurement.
{"formula": "Na2Co3Cl8", "space_group": "R-3m", "property": "band gap", "method": {"name": "HSE06, without phonons or spin–orbit coupling", "program": "dft", "known_error": "In our tests on 44 magnetic insulators of 3d metals, HSE06 missed the measured gap, mostly an edge of absorption, by 0.7 eV on average, and was usually too wide."}, "notes": ["Whether the gap is direct is judged in the zone of the magnetic cell, which is twice as large as the crystal's primitive cell and folds its bands.", "Excitations within a partly filled d shell can absorb light far below this gap.", "The remaining notes are on the crystal's structure and ground state.", "r²SCAN+U can choose the wrong magnetic order, or give one to a crystal that really has none."], "structure": {"cell": {"a": 7.257, "c": 19.284}, "sites": [["Na", "6c", 0, 0, 0.3411], ["Co", "9d", 0.5, 0, 0.5], ["Cl", "6c", 0, 0, 0.0978], ["Cl", "18h", 0.1588, 0.8412, 0.237]], "relaxed_in": "r²SCAN+U (U = 2.3 eV on Co)", "starting_structure": "a guess, made by putting other elements into another crystal's structure, and relaxing or resizing it with learned potentials"}, "values": {"band_gap_eV": 4.32, "gap_type": "direct", "least_direct_gap_eV": 4.32, "sizes_of_the_largest_moments_within_atomic_spheres_μB": {"Co": 2.7, "Cl": 0.1}}, "ground_state": {"method": "r²SCAN+U", "program": "dft", "energy_above_hull_meV_per_atom": 12, "band_gap_eV": 3.24, "magnetic_order": "antiferromagnetic"}, "run_times": {"this_property": ["HSE06 single point with band energies (26 atoms, 16 k-points, bands at 3 k-points, spin-polarised): 3.3 min on 16 vCPUs (Intel Xeon)."]}}